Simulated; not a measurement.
{"formula": "MgCu6Zn5", "space_group": "Cmmm", "property": "optical response and colour of a metal", "method": {"name": "r²SCAN", "program": "dft", "known_error": "In our tests on 21 metals, its reflectance near 633 nm missed the measured one by 4 percentage points in the median, but by 19 to 28 in copper, TiN and AuAl₂, and in an earlier test by 38 in VN."}, "notes": ["The spectrum is that of independent particles, without local fields or spin–orbit coupling. The free electrons' damping isn't calculated, but taken as 0.1 eV. The transitions between bands are smeared by 0.1 eV, and their lifetimes, which would smooth peaks and dips, are left out.", "A reflectance is a flat surface's at normal incidence, and the colour is that of its mirror reflection in daylight. They and ε are means over polarisations. The film is free-standing and has that mean ε, and the sunlight is AM1.5G. The sphere is far smaller than the wavelength, and a value for a range is a mean over photon energy. The dip is the lowest clear local minimum from 390 to 750 nm, and its place is only rough.", "r²SCAN puts the filled d bands of Cu too high, so any transitions from them begin too low, in a true metal by some tenths of an eV.", "The lowest plasmon is taken as the first energy at which ε₁ rises through zero with an ε₂ under 2, or under 5 if that zero is sharp. The strongest peak of energy loss can lie far higher."], "values": {"unscreened_plasma_energy_of_free_electrons_eV": 8.31, "least_unscreened_plasma_energy_over_polarisations_eV": 7.93, "polarisation_of_plasmon_and_onset": "along a", "lowest_plasmon_eV": 2.44, "interband_onset_eV": null, "width_of_clear_window_above_plasmon_eV": 0.0, "reflectance_percent": {"450 nm": 44, "550 nm": 72, "633 nm": 93, "650 nm": 94}, "permittivity_at_633_nm": {"ε1": -14, "ε2": 2.0}, "dip_in_reflectance": {"wavelength_nm": 510, "reflectance_percent": 31}, "interband_ε2": {"0.5 eV": 117, "0.75 eV": 27, "1 eV": 8.9, "1.25 eV": 4.0, "1.5 eV": 2.2, "2 eV": 1.0, "3 eV": 14, "5 eV": 4.6}, "plasmonic_quality_−ε1/ε2_at_633_nm": 7.2, "colour_CIELAB": {"L*": 86, "a*": 21, "b*": 25, "C*": 33}, "sunlight_absorbed_by_an_opaque_piece_percent": 18, "daylight_through_a_10_nm_film_percent": 64, "width_of_hyperbolic_range_eV": 0.0, "absorption_of_a_small_sphere_in_water_um2_per_um3": {"400 to 700 nm": 25, "700 to 1350 nm": 0.61}, "mean_interband_ε2_from_800_to_2500_nm": 22}, "structure": {"cell": {"a": 4.168, "b": 12.504, "c": 5.895}, "sites": [["Mg", "2a", 0, 0, 0], ["Cu", "4l", 0, 0.5, 0.2608], ["Cu", "8n", 0, 0.1732, 0.2562], ["Zn", "2d", 0, 0, 0.5], ["Zn", "4i", 0, 0.3362, 0], ["Zn", "4j", 0, 0.3369, 0.5]], "relaxed_in": "r²SCAN", "starting_structure": "a calculated one from the Alexandria database"}, "ground_state": {"method": "r²SCAN", "program": "dft", "energy_above_hull_meV_per_atom": 27, "magnetic_order": "none"}, "notes_on_the_results": {"notes": ["The free electrons' plasma energy is 8.31 eV (8.9 along a, 7.9 along b and 8.0 along c). The plasmon is given for light polarised along a, where the crystal conducts best. With the transitions between bands, the lowest plasmon lies at 2.44 eV, where that polarisation's ε₁ rises through zero and ε₂, with the free electrons' part, is 4.6. With such a loss a zero counts only if its width is under a fifth of its energy, and this one's width is 0.40 eV. By axis, the lowest plasmons are: 2.44 eV along a, 2.40 eV along b and none under 8 eV (a zero at 2.42 eV is too damped) along c.", "Up to 8 eV, the mean ε₂ of the transitions between bands has a local peak of 14 at 3.1 eV. For light polarised along a, the ε₂ of the transitions between bands is already over 1 at 0.3 eV, the lowest energy that is looked at, so no onset is given. But it falls under 1 higher up. Counting only energies below 5 eV, it stays there longest from 1.59 eV, and that stretch ends at 2.21 eV. It is over 1 at the plasmon, so no clear window, in which it would stay under 1, opens there.", "Between 0.5 and 5 eV, a small sphere of it in water absorbs with its most prominent peak at 2.28 eV, where its cross-section for each volume is 96 μm² per μm³ and ε is −4.2 + 2.3i for the polarisation that absorbs most. The sphere's plasmon needs ε₁ near −3.5 and a small ε₂.", "From 2.80 eV to 2.87 eV, ε₁ is negative for one polarisation and positive for another. But to count as hyperbolic it has to be larger in size than ε₂ in both, and no such range is 0.05 eV wide. Within that stretch it comes nearest at 2.85 eV, where ε is 0.31 + 13i along a, −0.11 + 13i along b and −0.32 + 13i along c.", "The remaining notes are on the crystal's structure and ground state.", "The crystal's relaxation began in space group P2/m with 12 atoms in the primitive cell, and ended within 0.03 Å of the higher symmetry of space group Cmmm."]}, "run_times": {"this_property": ["r²SCAN single point with independent-particle optics (12 atoms, 400 k-points, 200-point k-mesh for the optics, 144 bands, k·p interpolation between the k-points): 59 s on 16 vCPUs (AMD EPYC)."]}}